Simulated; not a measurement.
{"material": "amorphous SiO₂/largely crystalline HfO₂ with an oxide layer of 75% Sm and 25% Ti", "family": "dipole layers between amorphous silica and largely crystalline hafnia", "design": {"dopant": "Ti", "codopant": "Sm", "share": 75}, "added_cations_1e14_per_cm2": {"Sm": 5.44, "Ti": 1.81}, "method": "Learned potentials made this structure. NEP89 quenched the two films, and PET-MAD relaxed them, and then, with every mass set to 25 u, melted the middle of the stack at 5000 K, held it at 3200 K for 4.5 ps, cooled it to 1400 K in 9 ps and then to 100 K, and relaxed it. r²SCAN in our DFT code at 500 eV (PAW, Γ point, dipole correction) then relaxed it for up to 12 steps, towards 0.12 eV/Å. Atoms tagged 0 stayed where the potentials put them, and those tagged 2 moved as one body. The undoped stacks' and crystalline oxides' values were calculated beforehand in our DFT code, with the same PAW files. A threshold shift is the vacuum step of a blank, which is the same stack with a layer of HfO₂, less this stack's. The learned potential is poor for open 4f shells, so it melted Y in place of Sm, and only the DFT relaxation tells the two apart. There Sm is trivalent, with its 4f electrons held in the core, so their levels are left out of the gap.", "check_against_measurements": "This method missed its check: for six elements, differences between mean shifts were 0.32 V off, where 0.25 was allowed and predicting no change gives 0.44. That supports a large change's direction, and not its size. The other quantities are unchecked. No measured shift was compared for Sm. Measured with Ti alone, in other stacks: about +0.25 V for 1 nm of its oxide (Maeng et al., Applied Physics Letters 96, 082905, 2010).", "limits": "There is no silicon channel, gate metal or fixed charge, and the layer was put at the interface by hand. The potentials have no explicit long-range electrostatics. PET-MAD's energies favour large dipoles more than r²SCAN's do, so it probably exaggerates differences between layers. The slab's free faces can set its gap. The melt's height is fixed by an assumed volume for each oxide, which the added thickness mostly repeats.", "note": "This is one small glass. Its step scatters from glass to glass by 0.6 to 1.2 V, depending on the layer, so only the mean of many is a prediction. A state's shares are as our DFT code divides it among the atoms, and another division would give other shares.", "caution": "Some of these results are doubtful; see the notes after them.", "zero_of_the_shifts": "The blank only adds HfO₂ to HfO₂, which should shift nothing, yet its vacuum step lies 0.26 ± 0.05 V from that of the stack with no layer, for an unknown cause. So the zero of these shifts is unsure by about that much, and those from the blank were mostly more negative than the measured ones.", "threshold_shift_of_all_cells_V": {"mean": -0.375, "standard_error": 0.073, "cells": 128, "mean_from_the_stack_with_no_layer": -0.11}, "r2SCAN": {"vacuum_step_hafnia_less_silica_eV": -1.213, "slab_gap_eV": 3.473, "highest_filled_state_shares": {"O": 0.95, "Si": 0.0, "Hf": 0.04, "Ti": 0.0, "Sm": 0.01}, "lowest_empty_state_shares": {"O": 0.26, "Si": 0.01, "Hf": 0.06, "Ti": 0.65, "Sm": 0.02}, "threshold_shift_V": 0.215, "largest_force_left_eV_per_angstrom": 0.662, "dopants": {"Sm": {"effective_coordination_number": 5.68, "oxygen_bond_angstrom": 2.354, "share_of_its_oxygens_on_Si": 0.42, "share_of_its_oxygens_on_Hf": 0.64}, "Ti": {"effective_coordination_number": 4.07, "oxygen_bond_angstrom": 1.857, "share_of_its_oxygens_on_Si": 0.56, "share_of_its_oxygens_on_Hf": 0.22}}, "Si_O_Si_bridges": 42, "oxygens_on_one_Si": 12, "O_O_bonds": 0}, "structure_from_the_learned_potentials": {"cell_angstrom": [10.5, 10.5, 29.0], "elements": "O O Si Si Si Si O Si O O O Si O O O O O O O O Si Si Si Si O O O O O O O Si O O O O O O Si O Si O O O Si Si Si Si O O Si Si Si O O O Si O O O O O O Si Si Si O O O O O O Hf O O O Hf O Hf O O Hf Hf O Hf O O O O Hf O Hf Hf O O O O O O O O O O O O O O O O Hf O O Hf Hf O Hf O O O O Hf Hf Hf O Hf Hf Hf Hf O O O O O O Hf O O O O Hf Hf O O Hf O O O Ti Sm O Sm O Sm Sm Sm O Ti O O O O O Sm O O", "tags": "010000111110011101010010010000100010011011011011111011111011000100110000112111222221222122211122112221212111111212222112121212211211222112112121111111111111111111111", "positions_angstrom": [[1.488, 1.186, 7.038], [3.715, 1.428, 10.134], [5.208, 3.607, 6.382], [2.001, 6.512, 8.603], [0.108, 1.765, 7.733], [2.524, 10.424, 6.812], [0.567, 1.076, 11.851], [6.215, 3.821, 11.718], [9.705, 10.14, 10.228], [7.267, 10.442, 17.881], [3.647, 7.036, 12.095], [10.142, 4.735, 8.033], [2.964, 9.984, 8.331], [7.182, 9.774, 10.876], [4.634, 9.588, 10.377], [5.129, 2.649, 12.08], [0.076, 7.246, 5.239], [5.553, 5.15, 12.4], [6.92, 10.474, 6.251], [2.988, 1.356, 12.847], [5.449, 0.636, 6.585], [6.545, 5.991, 6.524], [4.909, 6.304, 11.426], [3.738, 6.014, 6.247], [5.057, 3.62, 7.999], [6.474, 3.786, 10.111], [7.717, 6.801, 5.768], [5.443, 2.107, 5.906], [2.614, 6.814, 5.415], [1.752, 9.341, 5.881], [2.3, 7.348, 9.924], [5.653, 4.68, 9.062], [9.348, 0.839, 7.224], [1.266, 7.563, 7.607], [5.58, 9.288, 12.974], [9.539, 5.99, 7.212], [3.376, 6.123, 7.832], [1.37, 8.565, 12.222], [9.047, 3.711, 10.921], [9.103, 8.836, 6.354], [5.829, 9.062, 11.348], [0.45, 1.739, 9.301], [10.342, 3.314, 7.252], [7.802, 3.96, 12.09], [6.704, 8.77, 14.135], [9.23, 7.217, 6.168], [3.609, 2.22, 11.538], [6.829, 6.365, 15.974], [4.614, 5.474, 10.051], [9.239, 4.406, 9.444], [10.137, 1.124, 10.549], [4.172, 0.146, 9.21], [2.147, 7.36, 11.536], [10.459, 5.88, 14.18], [1.246, 0.292, 14.416], [1.191, 6.071, 11.822], [1.337, 1.333, 13.211], [7.96, 9.428, 8.448], [8.938, 7.782, 10.628], [8.868, 2.103, 10.737], [6.523, 4.466, 5.956], [3.907, 4.44, 5.82], [3.986, 0.092, 6.065], [8.429, 9.165, 10.002], [1.427, 7.761, 5.99], [8.323, 10.082, 7.022], [5.996, 7.455, 11.138], [10.179, 4.01, 12.026], [5.176, 6.732, 6.057], [1.083, 5.178, 8.643], [6.45, 5.825, 8.175], [5.37, 0.556, 8.204], [7.418, 1.421, 19.47], [7.444, 2.775, 14.634], [7.54, 4.267, 21.939], [4.069, 5.708, 18.072], [7.042, 1.419, 15.934], [0.462, 5.863, 17.639], [7.54, 8.047, 23.318], [0.545, 6.801, 21.736], [4.04, 4.272, 21.948], [5.791, 5.383, 22.222], [4.038, 8.05, 23.324], [9.029, 2.748, 19.42], [5.79, 0.139, 22.23], [0.54, 4.271, 21.948], [9.29, 1.502, 23.71], [5.947, 2.842, 19.902], [2.289, 1.506, 23.718], [4.04, 2.802, 23.342], [5.79, 1.504, 23.708], [0.607, 7.198, 19.389], [9.514, 4.324, 18.323], [9.215, 0.358, 20.096], [2.29, 9.199, 23.755], [2.29, 3.951, 23.761], [0.361, 0.648, 17.925], [2.254, 0.689, 19.891], [9.286, 3.947, 23.76], [0.543, 9.525, 21.938], [4.032, 1.553, 21.755], [2.355, 0.867, 16.555], [2.289, 6.756, 23.701], [9.158, 0.806, 15.915], [7.539, 1.549, 21.753], [4.347, 0.172, 18.281], [6.817, 2.498, 17.603], [5.686, 5.571, 20.082], [7.626, 5.042, 18.293], [5.742, 4.26, 18.438], [8.159, 8.745, 13.502], [4.028, 6.801, 21.738], [0.484, 1.65, 16.031], [0.542, 8.049, 23.323], [5.792, 9.195, 23.75], [2.29, 0.145, 22.236], [7.54, 9.522, 21.932], [5.822, 5.094, 16.212], [5.002, 1.722, 15.374], [4.038, 9.526, 21.938], [5.62, 9.208, 17.522], [0.54, 2.802, 23.342], [4.268, 1.562, 19.695], [9.291, 6.752, 23.69], [0.29, 1.621, 19.686], [9.29, 5.382, 22.222], [2.29, 5.389, 22.227], [3.976, 6.922, 19.676], [5.857, 0.341, 20.214], [5.793, 3.948, 23.761], [8.343, 5.717, 15.706], [5.51, 8.162, 19.208], [5.788, 6.754, 23.688], [0.542, 1.554, 21.755], [7.54, 2.8, 23.338], [2.896, 4.688, 13.671], [9.306, 8.112, 19.19], [9.289, 9.192, 23.748], [2.521, 8.302, 19.558], [2.399, 4.493, 18.04], [9.292, 0.139, 22.231], [6.342, 9.809, 15.401], [7.538, 6.795, 21.734], [2.352, 9.922, 18.034], [0.915, 3.349, 18.841], [6.934, 7.497, 17.164], [2.204, 5.697, 19.967], [10.105, 6.443, 15.856], [7.527, 6.925, 19.479], [0.891, 8.564, 17.783], [9.157, 3.907, 14.216], [2.595, 3.89, 16.233], [9.876, 7.743, 12.599], [3.651, 0.076, 15.008], [4.353, 3.846, 15.045], [0.788, 2.704, 13.968], [1.573, 4.445, 12.601], [9.999, 3.45, 16.391], [3.782, 9.011, 16.593], [2.536, 3.41, 11.376], [3.84, 3.176, 18.577], [9.588, 5.606, 19.964], [9.374, 9.495, 17.438], [9.741, 8.094, 15.723], [6.326, 7.248, 14.673]]}, "structure_after_r2SCAN": {"cell_angstrom": [10.5, 10.5, 29.0], "elements": "O O Si Si Si Si O Si O O O Si O O O O O O O O Si Si Si Si O O O O O O O Si O O O O O O Si O Si O O O Si Si Si Si O O Si Si Si O O O Si O O O O O O Si Si Si O O O O O O Hf O O O Hf O Hf O O Hf Hf O Hf O O O O Hf O Hf Hf O O O O O O O O O O O O O O O O Hf O O Hf Hf O Hf O O O O Hf Hf Hf O Hf Hf Hf Hf O O O O O O Hf O O O O Hf Hf O O Hf O O O Ti Sm O Sm O Sm Sm Sm O Ti O O O O O Sm O O", "tags": "010000111110011101010010010000100010011011011011111011111011000100110000112111222221222122211122112221212111111212222112121212211211222112112121111111111111111111111", "positions_angstrom": [[1.488, 1.186, 7.038], [3.781, 1.472, 10.059], [5.208, 3.607, 6.382], [2.001, 6.512, 8.603], [0.108, 1.765, 7.733], [2.524, 10.424, 6.812], [0.511, 0.986, 11.854], [6.294, 3.798, 11.701], [9.756, 10.098, 10.158], [7.661, 10.46, 17.494], [3.741, 7.044, 12.089], [10.142, 4.735, 8.033], [2.964, 9.984, 8.331], [7.227, 9.774, 10.84], [4.636, 9.577, 10.352], [5.149, 2.67, 12.092], [0.076, 7.246, 5.239], [5.662, 5.147, 12.381], [6.92, 10.474, 6.251], [3.061, 1.208, 12.651], [5.449, 0.636, 6.585], [6.545, 5.991, 6.524], [4.986, 6.291, 11.416], [3.738, 6.014, 6.247], [5.057, 3.62, 7.999], [6.459, 3.752, 10.09], [7.717, 6.801, 5.768], [5.443, 2.107, 5.906], [2.614, 6.814, 5.415], [1.752, 9.341, 5.881], [2.353, 7.347, 9.91], [5.653, 4.68, 9.062], [9.348, 0.839, 7.224], [1.266, 7.563, 7.607], [5.638, 9.297, 12.873], [9.539, 5.99, 7.212], [3.376, 6.123, 7.832], [1.515, 8.59, 12.212], [9.114, 3.667, 10.852], [9.103, 8.836, 6.354], [5.868, 9.05, 11.25], [0.471, 1.736, 9.298], [10.342, 3.314, 7.252], [7.888, 3.956, 11.996], [6.827, 8.785, 13.957], [9.23, 7.217, 6.168], [3.651, 2.232, 11.466], [7.081, 6.361, 15.623], [4.628, 5.469, 10.059], [9.217, 4.396, 9.396], [10.142, 1.084, 10.514], [4.172, 0.146, 9.21], [2.246, 7.358, 11.52], [10.894, 5.302, 14.094], [1.376, 0.322, 14.4], [1.284, 6.089, 11.833], [1.445, 1.252, 13.101], [7.96, 9.428, 8.448], [8.955, 7.75, 10.592], [8.862, 2.054, 10.678], [6.523, 4.466, 5.956], [3.907, 4.44, 5.82], [3.986, 0.092, 6.065], [8.466, 9.136, 9.974], [1.427, 7.761, 5.99], [8.323, 10.082, 7.022], [6.055, 7.446, 11.072], [10.293, 3.905, 11.894], [5.176, 6.732, 6.057], [1.083, 5.178, 8.643], [6.45, 5.825, 8.175], [5.37, 0.556, 8.204], [7.758, 1.382, 19.135], [7.012, 2.998, 14.381], [7.86, 4.256, 21.606], [4.302, 5.7, 17.695], [7.194, 1.442, 15.627], [0.863, 5.855, 17.4], [7.861, 8.037, 22.985], [0.866, 6.79, 21.404], [4.361, 4.262, 21.616], [6.111, 5.373, 21.89], [4.359, 8.04, 22.991], [9.338, 2.73, 19.212], [6.111, 0.129, 21.898], [0.861, 4.261, 21.616], [9.61, 1.491, 23.378], [6.27, 2.828, 19.579], [2.61, 1.496, 23.386], [4.36, 2.792, 23.009], [6.111, 1.493, 23.376], [0.918, 7.254, 19.003], [9.829, 4.316, 18.188], [9.522, 0.311, 19.787], [2.611, 9.188, 23.422], [2.611, 3.941, 23.429], [0.479, 0.79, 17.455], [2.561, 0.652, 19.53], [9.607, 3.936, 23.427], [0.864, 9.515, 21.606], [4.353, 1.543, 21.423], [2.736, 0.815, 16.368], [2.609, 6.746, 23.369], [9.219, 1.459, 15.27], [7.859, 1.538, 21.42], [4.738, 0.206, 17.962], [7.085, 2.511, 17.298], [5.96, 5.551, 19.735], [7.96, 5.064, 17.956], [6.066, 4.264, 18.116], [8.314, 8.909, 13.457], [4.349, 6.791, 21.405], [1.173, 2.062, 15.904], [0.863, 8.038, 22.99], [6.113, 9.184, 23.417], [2.611, 0.134, 21.903], [7.861, 9.511, 21.599], [6.084, 5.126, 15.986], [5.09, 1.535, 15.161], [4.359, 9.515, 21.606], [5.954, 9.239, 17.252], [0.86, 2.791, 23.01], [4.614, 1.585, 19.364], [9.612, 6.741, 23.358], [0.585, 1.525, 19.333], [9.611, 5.372, 21.89], [2.61, 5.378, 21.894], [4.277, 6.872, 19.334], [6.201, 0.32, 19.875], [6.114, 3.938, 23.428], [8.522, 5.698, 15.17], [5.791, 8.137, 18.886], [6.109, 6.744, 23.356], [0.862, 1.543, 21.423], [7.861, 2.789, 23.006], [3.1, 4.687, 13.595], [9.674, 8.166, 18.581], [9.609, 9.182, 23.416], [2.796, 8.248, 19.26], [2.67, 4.482, 17.764], [9.612, 0.128, 21.899], [6.508, 9.801, 15.21], [7.859, 6.785, 21.402], [2.764, 9.87, 17.748], [1.245, 3.288, 18.592], [7.302, 7.533, 16.764], [2.54, 5.625, 19.649], [10.386, 6.031, 15.585], [7.87, 7.02, 19.135], [1.262, 8.627, 17.359], [9.185, 3.494, 14.1], [2.577, 3.517, 16.02], [9.998, 7.674, 12.612], [3.864, -0.161, 14.638], [4.795, 3.696, 14.682], [1.088, 2.701, 13.798], [1.659, 4.448, 12.673], [10.247, 3.776, 16.246], [4.102, 8.891, 16.428], [2.577, 3.397, 11.364], [4.179, 3.18, 18.202], [9.898, 5.714, 19.68], [9.775, 9.484, 16.642], [10.352, 7.739, 15.141], [6.446, 7.241, 14.37]]}, "notes_on_the_results": {"known_limit": "Where our DFT code holds a lanthanide's 4f shell in the core, it uses pslibrary's PAW files with an added f projector. That projector was set by agreement with VASP, so a repeat in VASP isn't wholly independent. "}, "run_times": ["melt and quench of 2 cells with the learned potential PET-MAD, 64 runs (165 atoms): 2,816 to 5,030 s each on 4 vCPUs (AMD EPYC, Intel Xeon).", "r²SCAN relaxation in our DFT code, 128 runs (165 atoms): 167 to 1,316 s each on 16 vCPUs (AMD EPYC, Intel Xeon).", "HSE06 single point in our DFT code, 4 runs (165 atoms): 504 to 948 s each on 16 vCPUs (AMD EPYC, Intel Xeon)."]}